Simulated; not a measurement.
{"formula": "Ba2Pd6GaSn", "space_group": "C2/m", "property": "Bader charges", "method": {"name": "r²SCAN, with Bader's analysis of the density", "program": "our DFT code", "known_error": "In our tests on over 100 crystals, our DFT code's and VASP's mean charges of an element differed by 0.01 e in the median, and by about 0.3 e at most, in perchlorates, where our DFT code's match a calculation with all the electrons."}, "notes": ["Sites are numbered by element in the order of the structure's list, and are given only where an element's atoms differ by 0.05 e or more.", "A Bader charge is not an oxidation state: in a salt it's usually smaller, and in an alloy it also counts how the atoms share the space.", "Our own script averages the atoms' charges, and gives any maximum of the density on a bond between two like atoms of a non-metal or metalloid to those atoms.", "Electrons between the atoms, as in an electride, count as an atom's unless the density has a maximum there.", "The values leave out spin–orbit coupling."], "values": {"mean_charges_e": {"Ba": 1.33, "Pd": -0.56, "Ga": 0.35, "Sn": 0.32}, "charges_of_unlike_sites_e": {"Pd1": -0.49, "Pd2": -0.59}, "mean_basin_volumes_Å3": {"Ba": 27.0, "Pd": 22.7, "Ga": 16.2, "Sn": 23.1}}, "structure": {"cell": {"a": 12.45, "b": 5.736, "c": 8.521, "beta": 131.06}, "sites": [["Ba", "4i", 0.2555, 0, 0.7073], ["Pd", "4i", 0.2466, 0, 0.1124], ["Pd", "8j", 0.0273, 0.2443, 0.782], ["Ga", "2a", 0, 0, 0], ["Sn", "2d", 0, 0.5, 0.5]], "relaxed_in": "r²SCAN", "starting_structure": "a calculated one from the Alexandria database"}, "ground_state": {"method": "r²SCAN", "program": "our DFT code", "energy_above_hull_meV_per_atom": 45, "magnetic_order": "none"}, "run_times": {"this_property": ["Our DFT code, r²SCAN single point with Bader charges (10 atoms, 384 k-points): 16 s on 16 vCPUs (AMD EPYC)."]}}